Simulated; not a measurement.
{"formula": "Pt2SbTe3", "space_group": "P-3m1", "property": "plasma frequency and Fermi velocity", "method": {"name": "r²SCAN+rVV10", "program": "The DFT code and BoltzTraP2 26.3.1", "known_error": "In our tests on 28 metals, its plasma frequencies missed the measured ones by 13% in the median and were mostly too high, most of all in the magnets Fe and FeSn, at 1.7 and 2.6 times the measured."}, "notes": ["BoltzTraP2 interpolated the bands from 1539 irreducible k-points. The sums over the Fermi surface are at 300 K, without spin–orbit coupling. The plasma frequency is Drude's, unscreened. All electrons are taken to have one mean free path λ, which isn't calculated. Correlations that make electrons heavier are left out."], "structure": {"cell": {"a": 8.087, "c": 5.18}, "sites": [["Pt", "1a", 0, 0, 0], ["Pt", "3e", 0.5, 0, 0], ["Sb", "2d", "1/3", "2/3", 0.2723], ["Te", "6i", 0.1702, 0.8298, 0.7433]], "relaxed_in": "r²SCAN+rVV10", "starting_structure": "a calculated one from the Alexandria database"}, "values": {"plasma_frequency_eV": 4.67, "rms_fermi_velocity_1e5_m_per_s": 8.07, "resistivity_times_mean_free_path_1e-16_ohm_m2": 19.5, "lowest_plasma_frequency_eV": 3.84, "highest_plasma_frequency_eV": 5.04, "resistivity_times_mean_free_path_along_best_axis_1e-16_ohm_m2": 17.1, "resistivity_times_mean_free_path_along_worst_axis_1e-16_ohm_m2": 26.9}, "ground_state": {"method": "r²SCAN+rVV10", "program": "dft", "energy_above_hull_meV_per_atom": 42, "magnetic_order": "none"}, "notes_on_the_results": {"notes": ["The plasma frequency is 5.04 eV in the ab plane and 3.84 along c, with a root mean square of 4.67. On their own k-mesh, these sums have 0.31 states per eV and atom at the Fermi level.", "The resistivity times λ is 17.1 × 10⁻¹⁶ Ω m² in the ab plane and 26.9 along c, with a harmonic mean of 19.5."]}, "run_times": {"this_property": ["r²SCAN+rVV10 single point with band energies, 10 runs (12 atoms, 180 k-points): from 10 s (bands at 37 k-points) to 42 s (bands at 770 k-points) on 16 vCPUs (AMD EPYC), summing to 4.5 min.", "BoltzTraP2, band interpolation and Boltzmann transport, 5 runs (12 atoms, 5 bands): from 5 s (37 irreducible k-points) to 16 s (1,539 irreducible k-points) on 4 vCPUs (AMD EPYC), summing to 42 s.", "Together these used 75 vCPU-minutes."]}}